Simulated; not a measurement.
{"material": "amorphous Si₉₅Li₅ oxide", "nominal_atomic_percent": {"Li": 1.71, "O": 65.81, "Si": 32.48}, "how_its_cells_were_made": "The learned potential PET-MAD-S 1.6 cooled 6 melts of about 100 atoms (starting temperature 4400 to 4500 K) at 97 to 120 K/ps, with its pressure corrected to DFT's, to 45% of their starting temperature, and then to 300 K in a few ps. VASP, in r²SCAN+rVV10 without spin, then relaxed each glass's atoms and volume at 0 K. Springs kept the hot anions from pairing. So fast a quench leaves more disorder than a real glass has, and the composition may really crystallise or unmix.", "cell": "Number 6 of 6. One cell's values scatter about the glass's.", "atoms_in_the_cell": {"Li": 2, "O": 65, "Si": 32}, "structure": {"method": "A learned potential's quench, last relaxed in r²SCAN+rVV10 by our DFT code.", "cubic_cell_side_angstrom": 11.364, "positions_angstrom": {"Li": [[9.21, 0.03, 9.09], [8.71, 10.34, 2.8]], "O": [[7.52, 8.55, 9.81], [10.44, 5.06, 0.39], [1.13, 4.01, 1.67], [9.24, 7.32, 4.6], [9.07, 0.0, 1.48], [6.55, 1.1, 10.08], [5.16, 7.67, 10.02], [2.27, 1.96, 10.5], [8.99, 4.05, 7.93], [5.51, 2.11, 2.77], [10.88, 1.98, 1.32], [0.37, 6.59, 4.62], [7.19, 4.51, 4.42], [0.4, 8.9, 2.57], [2.72, 10.01, 1.64], [3.87, 5.76, 11.17], [3.54, 1.22, 4.22], [1.88, 2.59, 7.99], [1.51, 4.87, 10.56], [2.94, 8.59, 3.51], [7.1, 3.62, 9.63], [6.55, 4.26, 7.03], [5.61, 2.58, 5.33], [10.81, 2.57, 6.81], [1.36, 4.04, 5.82], [4.39, 7.88, 1.22], [9.6, 7.19, 9.0], [8.39, 5.13, 2.11], [4.13, 1.14, 8.89], [5.97, 8.97, 7.79], [0.97, 6.68, 1.1], [9.86, 7.32, 1.62], [2.99, 8.53, 8.01], [8.81, 1.35, 8.08], [2.11, 1.45, 1.58], [1.44, 10.16, 9.67], [1.55, 1.31, 5.88], [6.68, 2.88, 0.65], [10.8, 5.78, 6.61], [6.01, 0.18, 4.47], [10.33, 9.71, 9.0], [4.32, 0.65, 0.12], [4.01, 3.12, 0.9], [5.32, 10.24, 9.91], [5.75, 4.71, 2.23], [11.21, 8.94, 0.03], [5.24, 9.77, 2.73], [3.74, 3.71, 9.43], [7.31, 6.07, 8.73], [4.63, 6.95, 6.73], [2.12, 6.48, 6.4], [6.92, 6.86, 3.34], [7.07, 7.48, 5.93], [7.49, 9.32, 4.04], [0.97, 2.16, 3.6], [8.87, 1.97, 10.97], [10.7, 0.18, 10.74], [8.24, 6.38, 11.15], [3.04, 6.03, 8.72], [2.67, 8.09, 10.62], [0.71, 7.8, 8.82], [5.19, 9.16, 5.32], [8.3, 2.66, 5.84], [1.48, 10.91, 3.91], [10.48, 8.31, 6.68]], "Si": [[3.02, 5.04, 9.99], [0.88, 2.43, 2.01], [7.49, 4.5, 8.33], [1.92, 1.06, 4.34], [3.0, 2.3, 9.1], [3.91, 9.02, 2.23], [9.23, 2.57, 7.22], [11.32, 7.95, 1.32], [5.47, 3.23, 1.61], [4.03, 7.36, 11.11], [5.08, 0.46, 10.05], [5.13, 1.53, 4.21], [5.99, 8.89, 9.39], [9.81, 1.01, 0.55], [9.22, 5.95, 0.99], [11.28, 10.13, 10.3], [5.95, 9.98, 4.16], [7.36, 2.39, 10.63], [1.02, 2.64, 6.63], [1.78, 9.65, 2.96], [0.7, 5.14, 0.58], [7.05, 5.27, 3.01], [7.7, 7.72, 4.47], [3.19, 6.98, 7.45], [10.47, 7.06, 5.61], [3.2, 1.78, 0.46], [8.16, 7.05, 9.69], [0.91, 5.58, 5.85], [6.93, 3.48, 5.66], [5.69, 8.13, 6.47], [2.0, 8.68, 9.28], [10.6, 8.23, 8.31]]}}, "density": {"method": "The volume that VASP's r²SCAN+rVV10 gave after the learned potential's quench.", "known_error": "It was 4% from the measured density (root mean square) in 45 oxide glasses and dense films.", "g_per_cm3": 2.21}, "thermal_conductivity": {"method": "Calculated by the harmonic theory of Allen and Feldman, in r²SCAN+rVV10 without spin, by our plane-wave PAW DFT code. That relaxed the cell's atoms again at its volume, to 0.003 eV/Å, and found its force constants by perturbation theory, at 500 eV and Γ. They were interpolated to 4×4×4 wavevectors, with the long-ranged forces of the Born charges. A mode's diffusivity sums its couplings to the others by the heat flux, and we gave that sum's delta function a Gaussian's standard deviation of 1.5 meV, which is four spacings of the lower half of the modes. The modes have Bose–Einstein statistics, and the structure is frozen at every temperature. Anharmonicity, the long free paths of sound waves, any electrons' heat and a film's interfaces are left out.", "known_error": "It usually reads low, and it failed its check on films. For about 55 bulk oxide glasses at room temperature, it gave a median 0.8 of the measured value, and 0.65 to 1.1 for eight in ten. About a quarter of those were measured as diffusivities, which we multiplied by our own heat capacities. For 19 oxide and nitride films the median was 0.8 too, but that range was 0.5 to 1.6, and it predicted the changes between one laboratory's films no better than assuming none. In–Zn and In–Ga–Zn oxides read 0.45 to 0.75, and no oxide of Hf or Zr could be checked. Other temperatures are nearly unchecked, and the cold values can be much lower still, as Si₃N₄'s was at 100 K.", "at_300_k_w_per_m_k": 0.924, "along_x_y_and_z_at_300_k_w_per_m_k": [1.0, 0.876, 0.895], "by_temperature_w_per_m_k": {"100 K": 0.463, "150 K": 0.641, "200 K": 0.765, "250 K": 0.855, "300 K": 0.924, "400 K": 1.02, "500 K": 1.08, "600 K": 1.12}}, "dielectric_response": {"method": "Perturbation theory in r²SCAN+rVV10 by our DFT code, on a shifted 2×2×2 mesh, with the ions' part from the harmonic modes at Γ. One soft mode can dominate that part in a cell.", "known_error": "These weren't themselves checked against measurements. In 356 oxide cells both constants were a median 2% above those of a method in VASP, whose static constant erred by about 25% against measured oxides. That one was 1.6 to 1.8 times too high for five of nine films with much La or Zr, and only 0.4 to 0.6 of the four highest measured constants, those of Nb₂O₅, SrTa₂O₆, LaLuO₃ and a bismuth borate.", "electronic_dielectric_constant": 2.15, "static_dielectric_constant": 4.22, "mean_born_charges_e": {"Li": 1.08, "O": -1.59, "Si": 3.16}}, "run_times": ["r²SCAN+rVV10 relaxation, perturbation theory with a field and Allen–Feldman sums in our DFT code (99 atoms): 496 s on 16 vCPUs (AMD EPYC)."]}